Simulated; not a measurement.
{"formula": "NaTl3In2Cl6", "space_group": "C2/m", "property": "Bader charges", "method": {"name": "r²SCAN+rVV10, with Bader's analysis of the density", "program": "our DFT code", "known_error": "In our tests on over 100 crystals, our DFT code's and VASP's mean charges of an element differed by 0.01 e in the median, and by about 0.3 e at most, in perchlorates, where our DFT code's match a calculation with all the electrons."}, "notes": ["A Bader charge is not an oxidation state: in a salt it's usually smaller, and in an alloy it also counts how the atoms share the space.", "Our own script averages the atoms' charges, and gives any maximum of the density on a bond between two like atoms of a non-metal or metalloid to those atoms.", "The values leave out spin–orbit coupling.", "The remaining notes are on the crystal's structure and ground state.", "Without spin–orbit coupling, the gap in r²SCAN+rVV10 of a halide of Tl or Pb is typically about 10% too narrow.", "With spin–orbit coupling a gap in r²SCAN+rVV10 is usually too narrow, so it needn't be nearer the real one than the gap without."], "values": {"mean_charges_e": {"Na": 0.88, "Tl": 0.71, "In": 0.77, "Cl": -0.76}, "mean_basin_volumes_Å3": {"Na": 9.4, "Tl": 30.5, "In": 28.5, "Cl": 31.4}}, "structure": {"cell": {"a": 7.928, "b": 12, "c": 7.546, "beta": 105.09}, "sites": [["Na", "2a", 0, 0, 0], ["Tl", "2d", 0, 0.5, 0.5], ["Tl", "4h", 0, 0.1887, 0.5], ["In", "4g", 0, 0.3488, 0], ["Cl", "4i", 0.2001, 0, 0.7134], ["Cl", "8j", 0.2107, 0.1598, 0.2061]], "relaxed_in": "r²SCAN+rVV10", "starting_structure": "a calculated one from the Alexandria database"}, "ground_state": {"method": "r²SCAN+rVV10", "program": "our DFT code", "energy_above_hull_meV_per_atom": 66, "magnetic_order": "none"}, "run_times": {"this_property": ["Our DFT code, r²SCAN+rVV10 single point with Bader charges (12 atoms, 108 k-points): 9 s on 16 vCPUs (AMD EPYC)."]}}